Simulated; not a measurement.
{"series": "on several surfaces: Hf(MeCp)₂Me(OMe) binds at X–H and loses Me as CH₄", "what_changes": "the surface", "about": "These values are gathered from the members' own records, and the series may have further members that aren't given here. A pair of members is compared in the methods that have both. The methods disagree on it if two put it in opposite orders, each by more than any stated margin, and it's otherwise too close to tell if one is within that margin. Signs are counted likewise. A percentage is null where the mean size is within the margin. Agreement between methods doesn't show that they're right.", "quantities": [{"quantity": "the barrier from the lowest earlier minimum on the surface to the saddle, in eV"}, {"quantity": "the largest rise on the whole way from the reactants to the products, any desorption included, in eV"}, {"quantity": "the saddle's energy from the gas, in eV", "methods_and_checks": [{"for": ["Si(100)-(2×1), with one H on each dimer atom"], "about": "Plane-wave PAW DFT on slabs in the DFT code, with no zero-point terms. A learned potential proposed the structures, r²SCAN+rVV10 converged them, and any other method is a single point on those. This sort of step hasn't been checked against measurements. Where 17 of our saddles' energies from the gas were set against experiments, mostly for small molecules on silicon and metals, r²SCAN+rVV10 was off by 0.38 eV on average (70% of their mean size), and too low in 16. On the same structures the error was 0.30 eV (55%) in rev-vdW-DF2, 0.28 eV (51%) in RPBE. RPBE has no dispersion term, so can put a state that dispersion binds, as it does a large adsorbed molecule, far too high. The methods' agreement is therefore also counted without it."}, {"for": ["hydroxylated monoclinic HfO₂(-111), with 2.3 terminal OH and 2.3 bridging OH per nm²", "hydroxylated α-Al₂O₃(0001), with 15.3 bridging OH per nm²", "α-cristobalite SiO₂(101) with 4.9 single silanols per nm²", "β-Si₃N₄(0001) with 6.0 NH₂ and 6.0 NH per nm²"], "about": "Plane-wave PAW DFT on slabs in the DFT code, with no zero-point terms. A learned potential proposed the structures, r²SCAN+rVV10 converged them, and any other method is a single point on those. This sort of step missed our check against measurements. Against 4 measured apparent activation energies, of silanes with silica's OH and of water with Al–CH₃, with zero-point terms added, r²SCAN+rVV10 was off by 0.27 eV on average (31% of their mean size), and too low in 2. On the same structures the error was 0.26 eV (30%) in HSE06-D3(BJ), 0.28 eV (33%) in rev-vdW-DF2, 0.48 eV (56%) in RPBE. Of 5 differences over 0.3 eV between those cases, r²SCAN+rVV10 had the right sign in 3, and was off by 0.45 eV (55%) on average. One reference was measured in supercritical CO₂, and one is our slope through two measured rates. No barrier of a metal precursor, or on a nitride, was checked. As a rough test of energies, one molecule's ligand exchanges in r²SCAN+rVV10 released this share of a whole cycle's measured heat, which includes the film's condensation: 72% for Al₂O₃. RPBE has no dispersion term, so can put a state that dispersion binds, as it does a large adsorbed molecule, far too high. The methods' agreement is therefore also counted without it."}], "members": [{"member": "Si(100)-(2×1), with one H on each dimer atom", "note": "Its own record lists a doubt.", "r²SCAN+rVV10": 0.69, "HSE06-D3(BJ)": 0.45, "rev-vdW-DF2": 0.65, "RPBE": 1.93, "ωB97M-V": 0.83}, {"member": "hydroxylated monoclinic HfO₂(-111), with 2.3 terminal OH and 2.3 bridging OH per nm²", "note": "Its own record lists a doubt.", "r²SCAN+rVV10": -1.14, "HSE06-D3(BJ)": -1.32, "rev-vdW-DF2": -0.72, "RPBE": 1.88, "ωB97M-V": -1.02}, {"member": "hydroxylated α-Al₂O₃(0001), with 15.3 bridging OH per nm²", "r²SCAN+rVV10": 0.81, "HSE06-D3(BJ)": 0.74, "rev-vdW-DF2": 0.93, "RPBE": 3.17, "ωB97M-V": 0.85}, {"member": "α-cristobalite SiO₂(101) with 4.9 single silanols per nm²", "note": "Its own record lists a doubt.", "r²SCAN+rVV10": -0.18, "HSE06-D3(BJ)": -0.19, "rev-vdW-DF2": -0.1, "RPBE": 1.21, "ωB97M-V": -0.1}, {"member": "β-Si₃N₄(0001) with 6.0 NH₂ and 6.0 NH per nm²", "r²SCAN+rVV10": 0.79, "HSE06-D3(BJ)": 0.71, "rev-vdW-DF2": 0.93, "RPBE": 2.74, "ωB97M-V": 0.97}], "agreement": {"margin": 0.03, "all methods but RPBE": {"on_each_member's_sign": {"agree": 5, "disagree": 0}, "on_each_pair's_order": {"agree": 8, "disagree": 0, "too_close_to_tell": 2}}, "all methods": {"on_each_member's_sign": {"agree": 3, "disagree": 2}, "on_each_pair's_order": {"agree": 7, "disagree": 2, "too_close_to_tell": 1}}, "HSE06-D3(BJ) against r²SCAN+rVV10": {"on_each_member's_sign": {"agree": 5, "disagree": 0}, "on_each_pair's_order": {"agree": 9, "disagree": 0, "too_close_to_tell": 1}, "mean_difference": -0.116, "mean_absolute_difference_as_percent_of_the_mean_size": 16.1, "mean_absolute_difference_in_changes_between_members_as_percent_of_their_mean_size": 11.7}, "rev-vdW-DF2 against r²SCAN+rVV10": {"on_each_member's_sign": {"agree": 5, "disagree": 0}, "on_each_pair's_order": {"agree": 9, "disagree": 0, "too_close_to_tell": 1}, "mean_difference": 0.144, "mean_absolute_difference_as_percent_of_the_mean_size": 22.2, "mean_absolute_difference_in_changes_between_members_as_percent_of_their_mean_size": 20.1}, "ωB97M-V against r²SCAN+rVV10": {"on_each_member's_sign": {"agree": 5, "disagree": 0}, "on_each_pair's_order": {"agree": 8, "disagree": 0, "too_close_to_tell": 2}, "mean_difference": 0.112, "mean_absolute_difference_as_percent_of_the_mean_size": 15.5, "mean_absolute_difference_in_changes_between_members_as_percent_of_their_mean_size": 7.0}, "RPBE against r²SCAN+rVV10": {"on_each_member's_sign": {"agree": 3, "disagree": 2}, "on_each_pair's_order": {"agree": 8, "disagree": 1, "too_close_to_tell": 1}, "mean_difference": 1.99, "mean_absolute_difference_as_percent_of_the_mean_size": 275.9, "mean_absolute_difference_in_changes_between_members_as_percent_of_their_mean_size": 93.0}}}, {"quantity": "the adsorption energy, in eV", "methods_and_checks": [{"for": ["Si(100)-(2×1), with one H on each dimer atom"], "about": "Plane-wave PAW DFT on slabs in the DFT code, with no zero-point terms. A learned potential proposed the structures, r²SCAN+rVV10 converged them, and any other method is a single point on those. This sort of step hasn't been checked against measurements. Where 17 of our saddles' energies from the gas were set against experiments, mostly for small molecules on silicon and metals, r²SCAN+rVV10 was off by 0.38 eV on average (70% of their mean size), and too low in 16. On the same structures the error was 0.30 eV (55%) in rev-vdW-DF2, 0.28 eV (51%) in RPBE. RPBE has no dispersion term, so can put a state that dispersion binds, as it does a large adsorbed molecule, far too high. The methods' agreement is therefore also counted without it."}, {"for": ["hydroxylated monoclinic HfO₂(-111), with 2.3 terminal OH and 2.3 bridging OH per nm²", "hydroxylated α-Al₂O₃(0001), with 15.3 bridging OH per nm²", "α-cristobalite SiO₂(101) with 4.9 single silanols per nm²", "β-Si₃N₄(0001) with 6.0 NH₂ and 6.0 NH per nm²"], "about": "Plane-wave PAW DFT on slabs in the DFT code, with no zero-point terms. A learned potential proposed the structures, r²SCAN+rVV10 converged them, and any other method is a single point on those. This sort of step missed our check against measurements. Against 4 measured apparent activation energies, of silanes with silica's OH and of water with Al–CH₃, with zero-point terms added, r²SCAN+rVV10 was off by 0.27 eV on average (31% of their mean size), and too low in 2. On the same structures the error was 0.26 eV (30%) in HSE06-D3(BJ), 0.28 eV (33%) in rev-vdW-DF2, 0.48 eV (56%) in RPBE. Of 5 differences over 0.3 eV between those cases, r²SCAN+rVV10 had the right sign in 3, and was off by 0.45 eV (55%) on average. One reference was measured in supercritical CO₂, and one is our slope through two measured rates. No barrier of a metal precursor, or on a nitride, was checked. As a rough test of energies, one molecule's ligand exchanges in r²SCAN+rVV10 released this share of a whole cycle's measured heat, which includes the film's condensation: 72% for Al₂O₃. RPBE has no dispersion term, so can put a state that dispersion binds, as it does a large adsorbed molecule, far too high. The methods' agreement is therefore also counted without it."}], "members": [{"member": "Si(100)-(2×1), with one H on each dimer atom", "note": "Its own record lists a doubt.", "r²SCAN+rVV10": -0.63, "HSE06-D3(BJ)": -0.82, "rev-vdW-DF2": -0.62, "RPBE": 0.48, "ωB97M-V": -0.81}, {"member": "hydroxylated monoclinic HfO₂(-111), with 2.3 terminal OH and 2.3 bridging OH per nm²", "note": "Its own record lists a doubt.", "r²SCAN+rVV10": -1.59, "HSE06-D3(BJ)": -1.85, "rev-vdW-DF2": -1.1, "RPBE": 1.45, "ωB97M-V": -1.68}, {"member": "hydroxylated α-Al₂O₃(0001), with 15.3 bridging OH per nm²", "r²SCAN+rVV10": -0.98, "HSE06-D3(BJ)": -1.12, "rev-vdW-DF2": -0.84, "RPBE": 0.47, "ωB97M-V": -1.07}, {"member": "α-cristobalite SiO₂(101) with 4.9 single silanols per nm²", "note": "Its own record lists a doubt.", "r²SCAN+rVV10": -1.2, "HSE06-D3(BJ)": -1.29, "rev-vdW-DF2": -1.04, "RPBE": 0.27, "ωB97M-V": -1.25}, {"member": "β-Si₃N₄(0001) with 6.0 NH₂ and 6.0 NH per nm²", "r²SCAN+rVV10": -0.77, "HSE06-D3(BJ)": -0.83, "rev-vdW-DF2": -0.65, "RPBE": 0.4, "ωB97M-V": -0.83}], "agreement": {"margin": 0.03, "all methods but RPBE": {"on_each_member's_sign": {"agree": 5, "disagree": 0}, "on_each_pair's_order": {"agree": 9, "disagree": 0, "too_close_to_tell": 1}}, "all methods": {"on_each_member's_sign": {"agree": 0, "disagree": 5}, "on_each_pair's_order": {"agree": 3, "disagree": 5, "too_close_to_tell": 2}}, "HSE06-D3(BJ) against r²SCAN+rVV10": {"on_each_member's_sign": {"agree": 5, "disagree": 0}, "on_each_pair's_order": {"agree": 9, "disagree": 0, "too_close_to_tell": 1}, "mean_difference": -0.148, "mean_absolute_difference_as_percent_of_the_mean_size": 14.3, "mean_absolute_difference_in_changes_between_members_as_percent_of_their_mean_size": 21.3}, "rev-vdW-DF2 against r²SCAN+rVV10": {"on_each_member's_sign": {"agree": 5, "disagree": 0}, "on_each_pair's_order": {"agree": 9, "disagree": 0, "too_close_to_tell": 1}, "mean_difference": 0.184, "mean_absolute_difference_as_percent_of_the_mean_size": 17.8, "mean_absolute_difference_in_changes_between_members_as_percent_of_their_mean_size": 42.6}, "ωB97M-V against r²SCAN+rVV10": {"on_each_member's_sign": {"agree": 5, "disagree": 0}, "on_each_pair's_order": {"agree": 9, "disagree": 0, "too_close_to_tell": 1}, "mean_difference": -0.094, "mean_absolute_difference_as_percent_of_the_mean_size": 9.1, "mean_absolute_difference_in_changes_between_members_as_percent_of_their_mean_size": 12.3}, "RPBE against r²SCAN+rVV10": {"on_each_member's_sign": {"agree": 0, "disagree": 5}, "on_each_pair's_order": {"agree": 4, "disagree": 5, "too_close_to_tell": 1}, "mean_difference": 1.65, "mean_absolute_difference_as_percent_of_the_mean_size": 159.4, "mean_absolute_difference_in_changes_between_members_as_percent_of_their_mean_size": 177.0}}}, {"quantity": "the reaction energy, in eV", "methods_and_checks": [{"for": ["Si(100)-(2×1), with one H on each dimer atom"], "about": "Plane-wave PAW DFT on slabs in the DFT code, with no zero-point terms. A learned potential proposed the structures, r²SCAN+rVV10 converged them, and any other method is a single point on those. This sort of step hasn't been checked against measurements. Where 17 of our saddles' energies from the gas were set against experiments, mostly for small molecules on silicon and metals, r²SCAN+rVV10 was off by 0.38 eV on average (70% of their mean size), and too low in 16. On the same structures the error was 0.30 eV (55%) in rev-vdW-DF2, 0.28 eV (51%) in RPBE. RPBE has no dispersion term, so can put a state that dispersion binds, as it does a large adsorbed molecule, far too high. The methods' agreement is therefore also counted without it."}, {"for": ["hydroxylated monoclinic HfO₂(-111), with 2.3 terminal OH and 2.3 bridging OH per nm²", "hydroxylated α-Al₂O₃(0001), with 15.3 bridging OH per nm²", "α-cristobalite SiO₂(101) with 4.9 single silanols per nm²", "β-Si₃N₄(0001) with 6.0 NH₂ and 6.0 NH per nm²"], "about": "Plane-wave PAW DFT on slabs in the DFT code, with no zero-point terms. A learned potential proposed the structures, r²SCAN+rVV10 converged them, and any other method is a single point on those. This sort of step missed our check against measurements. Against 4 measured apparent activation energies, of silanes with silica's OH and of water with Al–CH₃, with zero-point terms added, r²SCAN+rVV10 was off by 0.27 eV on average (31% of their mean size), and too low in 2. On the same structures the error was 0.26 eV (30%) in HSE06-D3(BJ), 0.28 eV (33%) in rev-vdW-DF2, 0.48 eV (56%) in RPBE. Of 5 differences over 0.3 eV between those cases, r²SCAN+rVV10 had the right sign in 3, and was off by 0.45 eV (55%) on average. One reference was measured in supercritical CO₂, and one is our slope through two measured rates. No barrier of a metal precursor, or on a nitride, was checked. As a rough test of energies, one molecule's ligand exchanges in r²SCAN+rVV10 released this share of a whole cycle's measured heat, which includes the film's condensation: 72% for Al₂O₃. RPBE has no dispersion term, so can put a state that dispersion binds, as it does a large adsorbed molecule, far too high. The methods' agreement is therefore also counted without it."}], "members": [{"member": "Si(100)-(2×1), with one H on each dimer atom", "note": "Its own record lists a doubt.", "r²SCAN+rVV10": -1.25, "HSE06-D3(BJ)": -1.58, "rev-vdW-DF2": -1.27, "RPBE": -0.09, "ωB97M-V": -1.41}, {"member": "hydroxylated monoclinic HfO₂(-111), with 2.3 terminal OH and 2.3 bridging OH per nm²", "note": "Its own record lists a doubt.", "r²SCAN+rVV10": -3.4, "HSE06-D3(BJ)": -3.54, "rev-vdW-DF2": -2.95, "RPBE": -1.04, "ωB97M-V": -3.52}, {"member": "hydroxylated α-Al₂O₃(0001), with 15.3 bridging OH per nm²", "r²SCAN+rVV10": -1.95, "HSE06-D3(BJ)": -2.16, "rev-vdW-DF2": -1.75, "RPBE": 0.03, "ωB97M-V": -2.02}, {"member": "α-cristobalite SiO₂(101) with 4.9 single silanols per nm²", "note": "Its own record lists a doubt.", "r²SCAN+rVV10": -2.66, "HSE06-D3(BJ)": -2.69, "rev-vdW-DF2": -2.48, "RPBE": -1.41, "ωB97M-V": -2.7}, {"member": "β-Si₃N₄(0001) with 6.0 NH₂ and 6.0 NH per nm²", "r²SCAN+rVV10": -1.37, "HSE06-D3(BJ)": -1.48, "rev-vdW-DF2": -1.2, "RPBE": 0.1, "ωB97M-V": -1.43}], "agreement": {"margin": 0.03, "all methods but RPBE": {"on_each_member's_sign": {"agree": 5, "disagree": 0}, "on_each_pair's_order": {"agree": 9, "disagree": 1}}, "all methods": {"on_each_member's_sign": {"agree": 3, "disagree": 1, "too_close_to_tell": 1}, "on_each_pair's_order": {"agree": 7, "disagree": 3}}, "HSE06-D3(BJ) against r²SCAN+rVV10": {"on_each_member's_sign": {"agree": 5, "disagree": 0}, "on_each_pair's_order": {"agree": 9, "disagree": 1}, "mean_difference": -0.164, "mean_absolute_difference_as_percent_of_the_mean_size": 7.7, "mean_absolute_difference_in_changes_between_members_as_percent_of_their_mean_size": 12.5}, "rev-vdW-DF2 against r²SCAN+rVV10": {"on_each_member's_sign": {"agree": 5, "disagree": 0}, "on_each_pair's_order": {"agree": 9, "disagree": 1}, "mean_difference": 0.196, "mean_absolute_difference_as_percent_of_the_mean_size": 9.6, "mean_absolute_difference_in_changes_between_members_as_percent_of_their_mean_size": 17.4}, "ωB97M-V against r²SCAN+rVV10": {"on_each_member's_sign": {"agree": 5, "disagree": 0}, "on_each_pair's_order": {"agree": 9, "disagree": 0, "too_close_to_tell": 1}, "mean_difference": -0.09, "mean_absolute_difference_as_percent_of_the_mean_size": 4.2, "mean_absolute_difference_in_changes_between_members_as_percent_of_their_mean_size": 5.4}, "RPBE against r²SCAN+rVV10": {"on_each_member's_sign": {"agree": 3, "disagree": 1, "too_close_to_tell": 1}, "on_each_pair's_order": {"agree": 7, "disagree": 3}, "mean_difference": 1.64, "mean_absolute_difference_as_percent_of_the_mean_size": 77.3, "mean_absolute_difference_in_changes_between_members_as_percent_of_their_mean_size": 56.0}}}]}